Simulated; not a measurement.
{"formula": "AgAu2Te4", "space_group": "I4_1/a", "property": "Bader charges", "method": {"name": "r²SCAN+rVV10, with Bader's analysis of the density", "program": "our DFT code", "known_error": "In our tests on over 100 crystals, our DFT code's and VASP's mean charges of an element differed by 0.01 e in the median, and by about 0.3 e at most, in perchlorates, where our DFT code's match a calculation with all the electrons."}, "notes": ["A Bader charge is not an oxidation state: in a salt it's usually smaller, and in an alloy it also counts how the atoms share the space.", "Our own script averages the atoms' charges, and gives any maximum of the density on a bond between two like atoms of a non-metal or metalloid to those atoms.", "Electrons between the atoms, as in an electride, count as an atom's unless the density has a maximum there.", "The values leave out spin–orbit coupling."], "values": {"mean_charges_e": {"Ag": 0.18, "Au": -0.24, "Te": 0.08}, "mean_basin_volumes_Å3": {"Ag": 20.2, "Au": 24.4, "Te": 29.8}}, "structure": {"origin_choice": 2, "cell": {"a": 7.261, "c": 14.264}, "sites": [["Ag", "4a", 0, 0.25, 0.125], ["Au", "8d", 0, 0, 0.5], ["Te", "16f", 0.164, 0.068, 0.3343]], "relaxed_in": "r²SCAN+rVV10", "starting_structure": "a calculated one from the Alexandria database"}, "ground_state": {"method": "r²SCAN+rVV10", "program": "our DFT code", "energy_above_hull_meV_per_atom": 61, "magnetic_order": "none"}, "run_times": {"this_property": ["Our DFT code, r²SCAN+rVV10 single point with Bader charges (14 atoms, 245 k-points): 17 s on 16 vCPUs (Intel Xeon)."]}}